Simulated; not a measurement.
{"formula": "Sc3WO7", "space_group": "C222_1", "property": "refractive index and optical absorption", "method": {"name": "r²SCAN+U by independent particles, moved to HSE06's gap, without excitons, local fields, phonons or spin–orbit coupling", "program": "dft", "known_error": "We have no test on magnets, and in our tests on 54 other crystals with direct gaps over 1.2 eV, it missed the refractive index measured below the gap by 3% on average."}, "notes": ["Those differ slightly, which adds to the error of any difference between the runs, and can by itself fail a check.", "In a magnet one shift for all transitions is crude, and those within an ion's own shell, which colour many such crystals, are missing. Its magnetic order, with its orbitals, has less symmetry than the given structure, and so adds to any difference between polarisations. Domains, or warmth, would average that part out. If p, d or f levels of W form a band edge, spin–orbit coupling mixes them, which can brighten a weak or forbidden transition, though not one that parity forbids, and can shrink the spread between polarisations.", "Spin–orbit coupling, which is left out, may change the gap and this spectrum.", "The onsets share the error of HSE06's gap. In our one test on a magnet of a 4d or 5d metal HSE06's gap was about 2 eV wider than the measured one, and in 44 magnetic insulators of 3d metals it missed by 0.7 eV on average.", "The remaining notes are on the crystal's structure and ground state.", "The gap in r²SCAN+U may be too narrow, but a U on Mo or W can also open a gap in a crystal that is really a metal.", "The magnetic orders were compared without spin–orbit coupling, which is strong on W, and can change which is lowest.", "r²SCAN+U can choose the wrong magnetic order, or give one to a crystal that really has none.", "A U can give moments to a compound with one d electron that really has none, as it does the metal SrVO₃, and VO₂, whose ions really pair."], "caution": "Some of these results are doubtful; see the notes after them.", "structure": {"cell": {"a": 7.186, "b": 9.994, "c": 7.003}, "sites": [["Sc", "4a", 0.0388, 0, 0], ["Sc", "8c", 0.2306, 0.2637, 0.7556], ["W", "4a", 0.5041, 0, 0], ["O", "4b", 0, 0.1309, 0.25], ["O", "4b", 0, 0.5895, 0.25], ["O", "4b", 0, 0.8606, 0.25], ["O", "8c", 0.1915, 0.3689, 0.0398], ["O", "8c", 0.2111, 0.3769, 0.4696]], "relaxed_in": "r²SCAN+U (U = 3 eV on W)", "starting_structure": "a calculated one from the Alexandria database"}, "values": {"refractive_index_at_long_wavelengths": 2.27, "electronic_permittivity": 5.14, "refractive_index_at_589_nm": 2.37, "refractive_index_at_589_nm_by_polarisation": {"along a": 2.4, "along b": 2.42, "along c": 2.29}, "birefringence_at_long_wavelengths": 0.098, "birefringence_at_589_nm": 0.132, "abbe_number": null, "onset_of_direct_absorption_at_1_per_μm_eV": 1.92, "onset_above_band_gap_eV": 0.43, "onset_of_direct_absorption_at_10_per_μm_eV": 3.86, "direct_absorption_at_589_nm_per_μm": 0.12, "efficiency_of_an_ideal_solar_cell_0.5_μm_thick_by_direct_absorption_percent": 10.3}, "ground_state": {"method": "r²SCAN+U", "program": "dft", "energy_above_hull_meV_per_atom": 76, "magnetic_order": "antiferromagnetic", "kind_of_order_is_decided_in_this_method": false}, "notes_on_the_results": {"notes": ["Every transition is moved down by 0.17 eV, which makes the least direct gap 1.65 eV, as in HSE06. The band gap in HSE06 is 1.50 eV, and without phonons nothing is absorbed between the two.", "The transition across r²SCAN+U's least direct gap is forbidden or nearly so: its Kane energy 2|p|²/m is under 0.01 eV. The first transition at that point whose mean Kane energy is 1 eV or more lies 2.58 eV higher.", "Some polarisation reaches 1 per μm at 1.91 eV, and each has done so by 2.01 eV. But they don't all reach it at once until 2.90 eV. By axis, it is first reached at 1.91 eV along a, 1.91 eV along b and 1.95 eV along c.", "Up to 9 eV, the mean ε₂, smoothed by 0.1 eV, has peaks of 6.7 at 6.4 eV and 7.0 at 8.3 eV.", "Light of 589 nm lies above the direct gap, so the index there is the real part of a complex one, which we haven't tested and which can change fast with the wavelength. The mean index rises by 0.0231 from 656 to 486 nm, for an Abbe number of 59.4, which doesn't count, since the crystal absorbs at or near those wavelengths.", "Sunlight (AM1.5G) offers 29.0 mA/cm² above the band gap of 1.50 eV, of which a film 500 nm thick on a mirror, with no reflection at its front, absorbs 9.5 by direct transitions. With only the radiative loss of a perfect absorber with that gap, a film's efficiency would be 10.3%.", "HSE06 can hold up moments and open a false gap in a compound of a 4d or 5d metal that is really a metal, as many ruthenates and molybdates are.", "The remaining notes are on the crystal's structure and ground state.", "The lowest calculated mixture of competing phases rests on the fitted energy of W, with which that metal's compounds are usually off by 0.1 eV for each of its atoms, and seldom by over 0.3. Alloys and other metal-rich compounds of W are left out in r²SCAN+U, and one of them might lower the mixture.", "In its magnetic order, a distortion shifts atoms by up to 0.01 Å, which is averaged out in the structure that is given.", "A U works against bonds between atoms of Mo or W, and favours moments in their place: in our tests with r²SCAN, it removed the pairs of MoO₂'s measured structure, and took the real La₂Mo₂O₇ from 9 to 67 meV per atom above the hull. Here such atoms have moments and lie near enough to bond, so those moments, the structure and any gap may be false, and the crystal may seem more stable than it is."]}, "run_times": {"this_property": ["HSE06 single point with band energies (44 atoms, 16 k-points, bands at 3 k-points, spin-polarised): 96 s on 32 vCPUs (AMD EPYC).", "PBEsol+U single point (44 atoms, 6 k-points, spin-polarised): 41 s on 4 vCPUs (Intel Xeon Platinum 8488C).", "PBEsol+U single point (44 atoms, 6 k-points, spin-polarised): 3 s on one H100 GPU.", "PBEsol+U search for the lowest filling of the orbitals (44 atoms, 6 k-points, spin-polarised, light settings): 79 s on 16 vCPUs (Intel Xeon).", "HSE06 single point with band energies (44 atoms, 16 k-points, bands at 3 k-points, spin-polarised): 5.5 min on 32 vCPUs (AMD EPYC).", "r²SCAN+U single point with independent-particle optics (44 atoms, 96 k-points, 48-point k-mesh for the optics, 374 bands, k·p interpolation between the k-points, spin-polarised): 4.9 min on 16 vCPUs (AMD EPYC).", "r²SCAN+U single point with independent-particle optics (44 atoms, 96 k-points, 1 k-point for the optics, 139 empty bands, spin-polarised): 6.1 min on 16 vCPUs (AMD EPYC).", "Together these used 7.1 vCPU-hours and 3 s of an H100."]}}